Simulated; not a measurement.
{"material": "amorphous SiO₂/largely crystalline HfO₂ with an oxide layer of 75% Th and 25% B", "family": "dipole layers between amorphous silica and largely crystalline hafnia", "design": {"dopant": "B", "codopant": "Th", "share": 75}, "added_cations_1e14_per_cm2": {"B": 1.81, "Th": 5.44}, "method": "Learned potentials made this structure. NEP89 quenched the two films, and PET-MAD relaxed them, and then, with every mass set to 25 u, melted the middle of the stack at 5000 K, held it at 3200 K for 4.5 ps, cooled it to 1400 K in 9 ps and then to 100 K, and relaxed it. r²SCAN at 500 eV (PAW, Γ point, dipole correction) then relaxed it for up to 12 steps, towards 0.12 eV/Å. Atoms tagged 0 stayed where the potentials put them, and those tagged 2 moved as one body. The undoped stacks' and crystalline oxides' values were calculated beforehand in the DFT code, with the same PAW files. A threshold shift is the vacuum step of a blank, which is the same stack with a layer of HfO₂, less this stack's.", "check_against_measurements": "This method missed its check: for six elements, differences between mean shifts were 0.32 V off, where 0.25 was allowed and predicting no change gives 0.44. That supports a large change's direction, and not its size. The other quantities are unchecked. No measured shift was compared for B. No measured shift was compared for Th.", "limits": "There is no silicon channel, gate metal or fixed charge, and the layer was put at the interface by hand. The potentials have no explicit long-range electrostatics. PET-MAD's energies favour large dipoles more than r²SCAN's do, so it probably exaggerates differences between layers. The slab's free faces can set its gap. The melt's height is fixed by an assumed volume for each oxide, which the added thickness mostly repeats.", "note": "This is one small glass. Its step scatters from glass to glass by 0.6 to 1.2 V, depending on the layer, so only the mean of many is a prediction. A state's shares are as the DFT code divides it among the atoms, and another division would give other shares.", "zero_of_the_shifts": "The blank only adds HfO₂ to HfO₂, which should shift nothing, yet its vacuum step lies 0.26 ± 0.05 V from that of the stack with no layer, for an unknown cause. So the zero of these shifts is unsure by about that much, and those from the blank were mostly more negative than the measured ones.", "threshold_shift_of_all_cells_V": {"mean": -0.376, "standard_error": 0.064, "cells": 128, "mean_from_the_stack_with_no_layer": -0.111}, "r2SCAN": {"vacuum_step_hafnia_less_silica_eV": -0.746, "slab_gap_eV": 4.574, "highest_filled_state_shares": {"O": 0.95, "Si": 0.0, "Hf": 0.04, "B": 0.0, "Th": 0.0}, "lowest_empty_state_shares": {"O": 0.41, "Si": 0.0, "Hf": 0.56, "B": 0.0, "Th": 0.03}, "threshold_shift_V": -1.084, "largest_force_left_eV_per_angstrom": 0.217, "dopants": {"B": {"effective_coordination_number": 2.89, "oxygen_bond_angstrom": 1.371, "share_of_its_oxygens_on_Si": 0.17, "share_of_its_oxygens_on_Hf": 0.5}, "Th": {"effective_coordination_number": 4.96, "oxygen_bond_angstrom": 2.29, "share_of_its_oxygens_on_Si": 0.32, "share_of_its_oxygens_on_Hf": 0.45}}, "Si_O_Si_bridges": 44, "oxygens_on_one_Si": 8, "O_O_bonds": 0}, "structure_from_the_learned_potentials": {"cell_angstrom": [10.5, 10.5, 29.0], "elements": "O O Si O O Si O O O O Si Si O Si O O Si Si Si O Si O O O Si Si O O O O Si Si O O O O Si O O O O O Si O Si Si O Si O O O O Si O O O O O O O O Si O Si Si Si O O Si O O O O O Hf O O O O O O Hf Hf Hf Hf O Hf Hf O O O O O O O Hf O Hf O O O O O O Hf O Hf Hf O O Hf O Hf O O O O O Hf Hf Hf O O Hf O O O Hf O O O Hf Hf O O Hf O O O O Hf Hf O O O O B O B Th O O Th O O O Th O O O O O Th Th O Th O", "tags": "10011100110111100111001010010100011010000001010000110001011001111111010121122121211112211111222221211221122211222122111111112222111221221211222211111111111111111111111", "positions_angstrom": [[7.052, 4.616, 11.064], [4.109, 6.675, 7.283], [1.584, 4.051, 7.806], [8.082, 1.371, 13.846], [4.894, 5.877, 10.88], [2.229, 3.392, 10.698], [2.352, 7.379, 5.53], [8.678, 5.124, 7.423], [2.905, 2.152, 9.923], [8.957, 3.709, 9.578], [1.629, 8.667, 6.25], [5.301, 6.658, 12.208], [2.515, 9.794, 12.479], [1.573, 8.954, 9.425], [7.102, 1.694, 11.272], [1.655, 8.47, 7.876], [7.398, 9.168, 8.339], [2.642, 8.235, 12.073], [9.255, 9.614, 10.713], [3.164, 3.256, 14.167], [3.836, 0.393, 6.108], [2.869, 3.189, 7.338], [6.868, 7.175, 12.243], [0.127, 3.354, 7.642], [8.501, 7.043, 12.366], [7.943, 5.652, 6.059], [7.91, 9.407, 5.239], [2.16, 7.921, 10.529], [6.96, 10.434, 7.419], [2.52, 10.22, 9.571], [5.672, 6.67, 7.703], [6.789, 10.482, 5.798], [5.194, 10.15, 5.558], [0.059, 9.419, 9.788], [1.746, 7.318, 13.03], [5.534, 3.272, 6.464], [8.364, 1.604, 12.282], [0.074, 8.82, 5.762], [6.182, 8.06, 8.398], [6.534, 6.389, 6.371], [7.602, 4.289, 5.187], [2.514, 9.981, 5.856], [3.943, 3.288, 6.108], [4.986, 0.662, 10.108], [9.007, 8.393, 5.965], [5.534, 1.911, 11.002], [3.984, 0.674, 7.713], [2.973, 6.073, 6.277], [8.116, 2.613, 7.09], [3.692, 1.853, 5.354], [1.446, 2.723, 12.054], [1.64, 4.256, 9.448], [9.042, 3.619, 7.938], [3.614, 4.779, 5.454], [7.008, 1.477, 5.154], [9.154, 8.348, 11.705], [8.846, 6.849, 5.412], [2.883, 4.509, 11.741], [9.023, 3.145, 12.182], [8.65, 8.45, 7.563], [5.913, 5.393, 8.671], [3.602, 0.834, 9.276], [9.32, 0.472, 11.594], [8.617, 4.281, 11.069], [2.126, 3.898, 13.092], [5.756, 4.75, 10.125], [4.288, 7.934, 12.322], [5.26, 3.229, 10.036], [7.038, 2.917, 5.924], [7.913, 9.623, 9.786], [1.665, 5.462, 7.028], [4.76, 2.044, 12.389], [0.47, 5.897, 23.84], [10.032, 8.632, 15.422], [2.552, 4.116, 19.645], [8.11, 7.638, 21.831], [5.39, 0.643, 22.026], [5.418, 10.323, 14.2], [8.154, 2.387, 23.786], [7.359, 4.187, 14.896], [0.464, 2.397, 23.845], [5.332, 9.277, 18.557], [2.561, 7.628, 19.664], [10.462, 5.873, 18.378], [5.232, 5.895, 18.474], [0.463, 9.4, 23.846], [6.862, 4.138, 23.413], [7.859, 7.59, 19.741], [9.294, 9.391, 20.172], [3.914, 4.092, 18.15], [1.142, 4.126, 18.134], [6.459, 7.597, 18.23], [8.11, 4.136, 21.828], [8.154, 9.383, 23.792], [5.389, 4.143, 22.023], [1.612, 7.648, 23.417], [0.14, 0.645, 22.029], [2.551, 0.644, 19.791], [2.86, 7.654, 21.83], [3.986, 2.324, 20.113], [5.468, 2.176, 16.245], [8.11, 0.635, 21.833], [5.389, 7.646, 22.025], [9.236, 2.372, 20.093], [5.277, 2.444, 18.424], [0.137, 7.648, 22.03], [4.274, 2.394, 22.312], [6.86, 7.638, 23.416], [5.489, 9.499, 16.574], [9.247, 5.879, 20.139], [1.61, 0.648, 23.42], [8.159, 5.882, 23.786], [9.525, 2.392, 22.314], [6.433, 0.654, 18.195], [5.713, 2.391, 23.84], [2.906, 9.399, 23.79], [2.63, 0.71, 15.818], [1.42, 9.386, 19.858], [7.81, 4.143, 19.709], [10.428, 9.314, 18.463], [10.392, 2.476, 18.293], [6.705, 2.404, 19.926], [3.978, 9.497, 20.149], [7.878, 0.654, 19.725], [2.861, 4.146, 21.827], [2.911, 5.898, 23.781], [2.908, 2.401, 23.789], [9.527, 5.892, 22.314], [5.087, 6.029, 16.359], [1.211, 7.658, 17.907], [3.96, 5.863, 20.135], [9.523, 9.395, 22.318], [6.859, 0.638, 23.417], [6.785, 9.384, 19.988], [5.717, 5.892, 23.837], [4.278, 5.895, 22.308], [1.455, 5.923, 19.832], [0.139, 4.143, 22.029], [9.126, 4.16, 18.182], [3.964, 7.673, 18.273], [1.615, 4.145, 23.415], [4.273, 9.395, 22.316], [5.712, 9.391, 23.844], [2.86, 0.652, 21.834], [3.158, 8.278, 15.236], [1.036, 4.746, 13.929], [8.874, 8.215, 14.854], [3.665, 0.73, 18.016], [2.551, 0.645, 17.125], [9.529, 4.041, 15.016], [10.34, 5.75, 16.278], [5.112, 5.883, 13.613], [5.251, 7.967, 15.041], [10.046, 2.444, 16.284], [1.423, 2.309, 19.797], [6.7, 5.854, 19.971], [1.264, 7.182, 15.154], [1.348, 0.517, 17.852], [6.397, 4.144, 18.098], [9.228, 0.531, 18.165], [9.219, 7.668, 18.248], [9.172, 5.7, 11.684], [6.974, 0.522, 15.692], [5.219, 4.168, 15.175], [7.661, 8.783, 15.068], [3.479, 0.796, 13.75], [8.966, 7.071, 13.952]]}, "structure_after_r2SCAN": {"cell_angstrom": [10.5, 10.5, 29.0], "elements": "O O Si O O Si O O O O Si Si O Si O O Si Si Si O Si O O O Si Si O O O O Si Si O O O O Si O O O O O Si O Si Si O Si O O O O Si O O O O O O O O Si O Si Si Si O O Si O O O O O Hf O O O O O O Hf Hf Hf Hf O Hf Hf O O O O O O O Hf O Hf O O O O O O Hf O Hf Hf O O Hf O Hf O O O O O Hf Hf Hf O O Hf O O O Hf O O O Hf Hf O O Hf O O O O Hf Hf O O O O B O B Th O O Th O O O Th O O O O O Th Th O Th O", "tags": "10011100110111100111001010010100011010000001010000110001011001111111010121122121211112211111222221211221122211222122111111112222111221221211222211111111111111111111111", "positions_angstrom": [[6.934, 4.484, 11.031], [4.109, 6.675, 7.283], [1.584, 4.051, 7.806], [7.88, 1.217, 13.708], [4.715, 5.722, 10.758], [2.095, 3.345, 10.599], [2.352, 7.379, 5.53], [8.678, 5.124, 7.423], [2.802, 2.16, 9.791], [8.915, 3.656, 9.565], [1.629, 8.667, 6.25], [5.164, 6.464, 12.092], [2.341, 9.532, 12.415], [1.537, 8.89, 9.423], [7.036, 1.534, 11.088], [1.655, 8.47, 7.876], [7.398, 9.168, 8.339], [2.447, 7.972, 12.015], [9.208, 9.505, 10.724], [2.712, 2.625, 13.982], [3.836, 0.393, 6.108], [2.869, 3.189, 7.338], [6.716, 7.04, 12.133], [0.127, 3.354, 7.642], [8.344, 6.932, 12.309], [7.943, 5.652, 6.059], [7.91, 9.407, 5.239], [2.213, 7.794, 10.394], [6.96, 10.434, 7.419], [2.36, 10.244, 9.547], [5.672, 6.67, 7.703], [6.789, 10.482, 5.798], [5.194, 10.15, 5.558], [0.007, 9.234, 9.829], [1.381, 7.06, 12.779], [5.534, 3.272, 6.464], [8.229, 1.45, 12.166], [0.074, 8.82, 5.762], [6.182, 8.06, 8.398], [6.534, 6.389, 6.371], [7.602, 4.289, 5.187], [2.514, 9.981, 5.856], [3.943, 3.288, 6.108], [4.77, 0.587, 10.243], [9.007, 8.393, 5.965], [5.457, 1.844, 11.021], [3.984, 0.674, 7.713], [2.973, 6.073, 6.277], [8.116, 2.613, 7.09], [3.692, 1.853, 5.354], [1.046, 2.675, 11.712], [1.648, 4.348, 9.417], [9.042, 3.619, 7.938], [3.614, 4.779, 5.454], [7.008, 1.477, 5.154], [8.997, 8.266, 11.724], [8.846, 6.849, 5.412], [2.823, 4.2, 11.823], [8.848, 3.018, 12.143], [8.65, 8.45, 7.563], [5.913, 5.393, 8.671], [3.494, 0.799, 9.26], [9.297, 0.38, 11.575], [8.507, 4.188, 11.041], [1.813, 3.503, 12.963], [5.665, 4.636, 10.053], [4.066, 7.628, 12.359], [5.179, 3.109, 9.976], [7.038, 2.917, 5.924], [7.884, 9.598, 9.789], [1.665, 5.462, 7.028], [4.886, 2.044, 12.511], [-0.173, 5.189, 23.407], [9.686, 8.236, 15.67], [1.936, 3.406, 19.245], [7.467, 6.93, 21.399], [4.747, -0.065, 21.594], [5.461, 9.848, 13.89], [7.511, 1.678, 23.353], [7.115, 3.899, 14.698], [-0.178, 1.689, 23.412], [4.692, 8.638, 18.159], [1.946, 6.93, 19.242], [9.87, 5.161, 17.992], [4.598, 5.17, 18.047], [-0.18, 8.692, 23.414], [6.219, 3.43, 22.98], [7.234, 6.913, 19.282], [8.651, 8.692, 19.705], [3.317, 3.406, 17.79], [0.552, 3.385, 17.701], [5.847, 6.965, 17.652], [7.467, 3.428, 21.395], [7.511, 8.675, 23.359], [4.746, 3.435, 21.59], [0.969, 6.94, 22.985], [-0.503, -0.063, 21.596], [1.902, -0.066, 19.376], [2.217, 6.946, 21.398], [3.367, 1.622, 19.707], [5.001, 1.516, 15.73], [7.467, -0.073, 21.4], [4.746, 6.938, 21.592], [8.605, 1.649, 19.662], [4.662, 1.781, 18.042], [-0.506, 6.94, 21.598], [3.631, 1.686, 21.88], [6.218, 6.93, 22.983], [4.851, 9.096, 16.214], [8.607, 5.164, 19.722], [0.967, -0.06, 22.988], [7.516, 5.174, 23.354], [8.882, 1.684, 21.882], [5.839, 0.029, 17.844], [5.07, 1.683, 23.407], [2.262, 8.691, 23.358], [2.041, 0.052, 15.415], [0.785, 8.688, 19.38], [7.2, 3.461, 19.264], [9.806, 8.582, 17.92], [9.799, 1.748, 17.921], [6.075, 1.747, 19.551], [3.335, 8.813, 19.727], [7.266, -0.051, 19.323], [2.218, 3.438, 21.394], [2.268, 5.19, 23.349], [2.265, 1.693, 23.356], [8.884, 5.184, 21.881], [4.486, 5.211, 15.969], [0.672, 6.921, 17.536], [3.333, 5.165, 19.716], [8.88, 8.687, 21.885], [6.216, -0.07, 22.985], [6.135, 8.672, 19.567], [5.074, 5.184, 23.404], [3.634, 5.187, 21.876], [0.84, 5.201, 19.441], [-0.504, 3.435, 21.596], [8.548, 3.456, 17.742], [3.396, 6.986, 17.877], [0.972, 3.437, 22.983], [3.63, 8.687, 21.883], [5.069, 8.683, 23.411], [2.217, -0.056, 21.401], [2.846, 7.508, 15.06], [0.782, 4.384, 13.822], [8.593, 7.828, 14.967], [3.042, 0.098, 17.616], [1.937, 0.005, 16.719], [9.182, 3.376, 14.801], [9.855, 5.179, 15.931], [5.076, 5.516, 13.387], [4.981, 7.268, 15.094], [9.398, 1.612, 15.966], [0.798, 1.605, 19.433], [6.078, 5.199, 19.485], [0.896, 6.639, 14.909], [0.729, -0.13, 17.436], [5.814, 3.432, 17.675], [8.531, -0.206, 17.694], [8.624, 6.919, 17.835], [9.046, 5.61, 11.63], [6.769, 0.01, 15.522], [5.008, 3.531, 14.591], [7.338, 8.256, 15.203], [3.507, 0.318, 13.742], [8.816, 6.919, 13.892]]}, "run_times": ["melt and quench of 2 cells with the learned potential PET-MAD, 64 runs (167 atoms): 2,367 to 5,486 s each on 4 vCPUs (AMD EPYC, Intel Xeon).", "r²SCAN relaxation, 128 runs (167 atoms): 151 to 1,305 s each on 16 vCPUs (AMD EPYC, Intel Xeon).", "HSE06 single point, 4 runs (167 atoms): 779 to 1,494 s each on 16 vCPUs (AMD EPYC, Intel Xeon)."]}